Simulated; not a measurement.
{"formula": "Zr2V3Ni", "space_group": "P6_3/mmc", "property": "relaxed structure and formation energy", "method": {"name": "r²SCAN", "program": "dft", "known_error": "On magnetic metals in our tests, it missed measured formation enthalpies by 0.08 eV per atom and volumes by 2% on average. Its competing phases and elements may have used any of our builds. Put on one zero, their energies agreed within 0.13 meV per atom in nine of ten, but about one magnetic run in fifty ended in another state."}, "notes": ["A learned potential took the relaxation's first steps, and DFT finished it. No distortion of lower symmetry was looked for, except any that an order of spins or orbitals brings, so the crystal may be unstable against one.", "The hull is built from a list of measured and predicted phases of these elements, in the same method. Most of those were relaxed by a learned potential and then loosely by DFT, which in a few left the potential's cell as it was.", "In our tests the cohesive energies of 22 transition metals missed by 0.4 eV per atom on average, and a compound carries its elements' errors in proportion.", "The states at the Fermi level are averaged over about 0.1 eV.", "The formation energy is relative to ω-Zr (lower in r²SCAN than its usual form), bcc V and ferromagnetic fcc Ni."], "caution": "Some of these results are doubtful; see the notes after them.", "values": {"formation_energy_eV_per_atom": -0.125, "energy_above_hull_meV_per_atom": 27, "cohesive_energy_eV_per_atom": 5.13, "band_gap_eV": 0.0, "states_at_fermi_level_per_eV_per_atom": 0.78, "unenhanced_sommerfeld_coefficient_mJ_per_K2_per_mol_of_atoms": 1.84, "density_g_per_cm3": 6.85, "volume_Å3_per_atom": 15.93, "magnetic_order": "antiferromagnetic", "kind_of_order_is_decided_in_this_method": true, "net_moment_μB_per_formula_unit": 0.0, "dimensions_of_bonding": 3, "is_polar": false, "nearest_neighbours_Å": {"V–V": 2.49, "V–Ni": 2.61, "Zr–Ni": 2.97}, "neighbours": {"Zr": "3 Ni at 2.97 Å, 9 V (3 at 3.01 and 6 at 3.02 Å) and 4 Zr (3 at 3.09 and 1 at 3.30 Å)", "V": "4 V (2 at 2.49 and 2 at 2.58 Å), 2 Ni at 2.61 Å and 6 Zr (2 at 3.01 and 4 at 3.02 Å) [icosahedron]", "Ni": "6 V at 2.61 Å and 6 Zr at 2.97 Å [icosahedron]"}, "lowest_mixture_of_other_formulas": [{"formula": "Zr2Ni", "space_group": "I4/mcm", "share_of_atoms": 0.5, "formation_energy_eV_per_atom": -0.305, "structure_is_from": "the Materials Project"}, {"formula": "V", "share_of_atoms": 0.5}], "energy_above_that_mixture_meV_per_atom": 27}, "structure": {"cell": {"a": 5.07, "c": 8.585}, "sites": [["Zr", "4f", "1/3", "2/3", 0.058], ["V", "6h", 0.8304, 0.6608, 0.25], ["Ni", "2a", 0, 0, 0]], "relaxed_in": "r²SCAN", "before_relaxation": {"source": "a calculated one, made by putting other elements into a structure from the Materials Project or the Crystallography Open Database and relaxing it with the learned potential PET-OMat", "space_group": "P6_3/mmc", "cell": {"a": 5.06, "c": 8.658}, "sites": [["Zr", "4f", "1/3", "2/3", 0.0599], ["V", "6h", 0.8315, 0.663, 0.25], ["Ni", "2a", 0, 0, 0]]}}, "notes_on_the_results": {"notes": ["Another structure of this formula, one built by analogy with a form of Zr₂V₃Fe, in space group R-3m, lies 9 meV per atom above the crystal.", "DFT often gives a metal weak moments that the real one lacks, so this one's may not be real.", "In its magnetic order, a distortion strains the crystal by up to 0.3%, which is averaged out in the structure that is given."]}, "run_times": {"relaxation_and_ground_state": ["The learned potential PET-OMat, first guess at the structure, which DFT may not use (12 atoms): 7 s on 4 vCPUs (AMD EPYC).", "r²SCAN single point, 17 runs: from 7 s (12 atoms, 196 k-points, light settings) to 5.9 min (24 atoms, 300 k-points, spin-polarised) on 4 vCPUs, summing to 21 min.", "r²SCAN relaxation, 3 runs (6 steps): from 23 s (12 atoms, 320 k-points) to 3.6 min (12 atoms, 320 k-points, spin-polarised) on 4 vCPUs, summing to 7.0 min.", "r²SCAN relaxation (12 atoms, 320 k-points, spin-polarised, 8 steps): 59 s on 16 vCPUs (AMD EPYC).", "r²SCAN single point (12 atoms, 196 k-points, spin-polarised, light settings): 2.4 min on 4 vCPUs (AMD EPYC 9R45).", "r²SCAN single point with band energies (24 atoms, 300 k-points, bands at 116 k-points, spin-polarised): 2.6 min on 16 vCPUs (AMD EPYC).", "Together these used 3.0 vCPU-hours."]}}